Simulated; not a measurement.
{"material": "amorphous P₀.₈B₀.₂O₁.₆₇N₀.₄₂ on 4H-SiC", "family": "amorphous insulators on GaN and silicon carbide", "design": {"channel": "4H-SiC", "host": "P", "guest": "B", "share": 0.2, "nitrogen": 0.2}, "what": "one periodic stack of amorphous P₀.₈B₀.₂O₁.₆₇N₀.₄₂ and 4H-SiC(0001), with two interfaces", "formula": "B7C120H24N17O67P28Si120", "method": "Quenched from the melt with the learned potential PET-MAD, and partly relaxed in r²SCAN with the channel's inner planes held. The barriers use this stack's line-up, HSE06 edges for the channel, and dielectric-dependent PBE0 edges for the vibrating glass. The channel is two mirrored halves, whose backs are capped with hydrogen and face each other across a gap.", "check_against_measurements": {"summary": "Barriers for holes were compared with 18 photoemission values from three groups, mostly of simple oxides on GaN. A change of insulator within one group's values was 0.63 eV off, against 1.03 eV for predicting no change, but among the metal oxides alone it was hardly better than predicting no change. Barriers for electrons failed the same check (1.6 eV off, no better than no change), and oxynitrides, the interface's own dipole and the other properties are unchecked.", "properties": {"barrier for holes": {"bar": "missed, with an error in a change of 0.63 eV, where 0.5 was allowed and predicting no change gives 1.03", "least_change_taken_as_resolved": "0.65 eV"}}, "failed": {"barrier for electrons": "an error in a change of 1.63 eV, against a bar of 0.50 and 1.60 for predicting no change"}}, "known_limit": "Against 12 measured cases on GaN and SiC, ten of this method's conduction edges were within about 0.8 eV, as often high as low. MgO's was about 3 eV too low, and that of an oxide of Al and Ti 1.5 eV too high. So a change in the barrier for electrons between insulators was no better than predicting none.", "caveats": ["By our own rule, a cell is partly crystallised if its cations' strongest Bragg peak is over half a perfect crystal's. Glassy ones have 0.15 to 0.4 of it, and some lie between.", "The hybrid's gaps of these glasses can miss those of real films by about 2 eV either way. Silica's is 9.9 eV against a measured 8.9 (Afanas'ev and Stesmans, 2000), and MgO's barriers on GaN are 2.3 eV for holes and 0.1 for electrons, against a measured 1.2 and 2.8 (Supardan and colleagues, 2019)."], "quench_ps": 13.8, "partly_crystallised": false, "strongest_bragg_peak_of_the_cations": 0.248, "barriers_ev": {"electrons": 2.708, "holes": 2.626}, "r2scan_gap_at_one_k_point_ev": 2.314, "largest_force_left_ev_angstrom": 1.762, "structure_from_learned_potential": {"lattice_angstrom": [[9.228, 5.328, 0.0], [-9.228, 5.328, 0.0], [0.0, 0.0, 46.71]], "sites_fractional": [["Si", 0.9926, 0.4942, 0.5863], ["Si", 0.1544, 0.8339, 0.5881], ["Si", 0.0022, 0.0122, 0.5867], ["Si", 0.1717, 0.3371, 0.5869], ["Si", 0.3334, 0.6726, 0.5871], ["Si", 0.3391, 0.1673, 0.5861], ["Si", 0.4947, 0.5013, 0.5873], ["Si", 0.6797, 0.8404, 0.5882], ["Si", 0.5001, 0.0004, 0.5873], ["Si", 0.6654, 0.3325, 0.5857], ["Si", 0.8338, 0.6671, 0.5852], ["Si", 0.8318, 0.1699, 0.5852], ["C", 0.1613, 0.6672, 0.575], ["C", 0.3282, 0.9953, 0.5737], ["C", 0.1743, 0.1724, 0.5734], ["C", 0.333, 0.5054, 0.573], ["C", 0.5053, 0.8353, 0.5749], ["C", 0.5011, 0.3375, 0.5732], ["C", 0.6646, 0.6662, 0.5744], ["C", 0.8337, 0.0056, 0.5721], ["C", 0.6646, 0.1673, 0.5717], ["C", 0.8309, 0.4989, 0.5722], ["C", 0.9956, 0.838, 0.5726], ["C", 0.0033, 0.3341, 0.5731], ["Si", 0.1654, 0.6669, 0.5335], ["Si", 0.3317, 0.9986, 0.5332], ["Si", 0.1681, 0.1676, 0.533], ["Si", 0.3333, 0.5011, 0.5328], ["Si", 0.5017, 0.834, 0.5336], ["Si", 0.5004, 0.3343, 0.5327], ["Si", 0.6659, 0.6666, 0.5332], ["Si", 0.8328, 0.0007, 0.5325], ["Si", 0.666, 0.1664, 0.5323], ["Si", 0.8327, 0.4993, 0.5323], ["Si", 0.9996, 0.8345, 0.5327], ["Si", 0.0009, 0.3334, 0.5327], ["C", 0.1667, 0.5, 0.5194], ["C", 0.3333, 0.8333, 0.5194], ["C", 0.1667, 1.0, 0.5194], ["C", 0.3333, 0.3333, 0.5194], ["C", 0.5, 0.6667, 0.5194], ["C", 0.5, 0.1667, 0.5194], ["C", 0.6667, 0.5, 0.5194], ["C", 0.8333, 0.8333, 0.5194], ["C", 0.6667, 1.0, 0.5194], ["C", 0.8333, 0.3333, 0.5194], ["C", 0.0, 0.6667, 0.5194], ["C", 0.0, 0.1667, 0.5194], ["Si", 0.1667, 0.5, 0.4789], ["Si", 0.3333, 0.8333, 0.4789], ["Si", 0.1667, 1.0, 0.4789], ["Si", 0.3333, 0.3333, 0.4789], ["Si", 0.5, 0.6667, 0.4789], ["Si", 0.5, 0.1667, 0.4789], ["Si", 0.6667, 0.5, 0.4789], ["Si", 0.8333, 0.8333, 0.4789], ["Si", 0.6667, 1.0, 0.4789], ["Si", 0.8333, 0.3333, 0.4789], ["Si", 0.0, 0.6667, 0.4789], ["Si", 0.0, 0.1667, 0.4789], ["C", 0.1667, 0.6667, 0.4654], ["C", 0.3333, 0.0, 0.4654], ["C", 0.1667, 0.1667, 0.4654], ["C", 0.3333, 0.5, 0.4654], ["C", 0.5, 0.8333, 0.4654], ["C", 0.5, 0.3333, 0.4654], ["C", 0.6667, 0.6667, 0.4654], ["C", 0.8333, 0.0, 0.4654], ["C", 0.6667, 0.1667, 0.4654], ["C", 0.8333, 0.5, 0.4654], ["C", 0.0, 0.8333, 0.4654], ["C", 0.0, 0.3333, 0.4654], ["Si", 0.1667, 0.6667, 0.425], ["Si", 0.3333, 0.0, 0.425], ["Si", 0.1667, 0.1667, 0.425], ["Si", 0.3333, 0.5, 0.425], ["Si", 0.5, 0.8333, 0.425], ["Si", 0.5, 0.3333, 0.425], ["Si", 0.6667, 0.6667, 0.425], ["Si", 0.8333, 0.0, 0.425], ["Si", 0.6667, 0.1667, 0.425], ["Si", 0.8333, 0.5, 0.425], ["Si", 0.0, 0.8333, 0.425], ["Si", 0.0, 0.3333, 0.425], ["C", 1.0, 0.5, 0.4116], ["C", 0.1667, 0.8333, 0.4116], ["C", 0.0, 0.0, 0.4116], ["C", 0.1667, 0.3333, 0.4116], ["C", 0.3333, 0.6667, 0.4116], ["C", 0.3333, 0.1667, 0.4116], ["C", 0.5, 0.5, 0.4116], ["C", 0.6667, 0.8333, 0.4116], ["C", 0.5, 1.0, 0.4116], ["C", 0.6667, 0.3333, 0.4116], ["C", 0.8333, 0.6667, 0.4116], ["C", 0.8333, 0.1667, 0.4116], ["Si", 1.0, 0.5, 0.3711], ["Si", 0.1667, 0.8333, 0.3711], ["Si", 0.0, 0.0, 0.3711], ["Si", 0.1667, 0.3333, 0.3711], ["Si", 0.3333, 0.6667, 0.3711], ["Si", 0.3333, 0.1667, 0.3711], ["Si", 0.5, 0.5, 0.3711], ["Si", 0.6667, 0.8333, 0.3711], ["Si", 0.5, 1.0, 0.3711], ["Si", 0.6667, 0.3333, 0.3711], ["Si", 0.8333, 0.6667, 0.3711], ["Si", 0.8333, 0.1667, 0.3711], ["C", 0.1667, 0.6667, 0.3576], ["C", 0.3333, 0.0, 0.3576], ["C", 0.1667, 0.1667, 0.3576], ["C", 0.3333, 0.5, 0.3576], ["C", 0.5, 0.8333, 0.3576], ["C", 0.5, 0.3333, 0.3576], ["C", 0.6667, 0.6667, 0.3576], ["C", 0.8333, 0.0, 0.3576], ["C", 0.6667, 0.1667, 0.3576], ["C", 0.8333, 0.5, 0.3576], ["C", 0.0, 0.8333, 0.3576], ["C", 0.0, 0.3333, 0.3576], ["H", 0.1667, 0.6667, 0.3347], ["H", 0.3333, 0.0, 0.3347], ["H", 0.1667, 0.1667, 0.3347], ["H", 0.3333, 0.5, 0.3347], ["H", 0.5, 0.8333, 0.3347], ["H", 0.5, 0.3333, 0.3347], ["H", 0.6667, 0.6667, 0.3347], ["H", 0.8333, 0.0, 0.3347], ["H", 0.6667, 0.1667, 0.3347], ["H", 0.8333, 0.5, 0.3347], ["H", 0.0, 0.8333, 0.3347], ["H", 0.0, 0.3333, 0.3347], ["Si", 0.0044, 0.51, 0.0001], ["Si", 0.1696, 0.8354, 0.0011], ["Si", 0.9982, 0.0011, 0.002], ["Si", 0.1652, 0.3312, 0.9978], ["Si", 0.3327, 0.6686, 0.9991], ["Si", 0.3281, 0.1573, 0.9997], ["Si", 0.4983, 0.4986, 0.9994], ["Si", 0.667, 0.8389, 0.9987], ["Si", 0.5061, 0.0024, 0.0006], ["Si", 0.6647, 0.3425, 0.9983], ["Si", 0.8365, 0.6744, 0.0004], ["Si", 0.8316, 0.1673, 0.0006], ["C", 0.168, 0.6697, 0.0149], ["C", 0.337, 0.9994, 0.0139], ["C", 0.1685, 0.1691, 0.0134], ["C", 0.3317, 0.4993, 0.012], ["C", 0.4997, 0.8337, 0.0137], ["C", 0.4949, 0.3299, 0.0127], ["C", 0.6661, 0.669, 0.0123], ["C", 0.8323, 0.0027, 0.0148], ["C", 0.668, 0.1746, 0.0132], ["C", 0.8342, 0.5043, 0.0127], ["C", 0.0028, 0.8353, 0.0146], ["C", 0.0007, 0.3371, 0.0115], ["Si", 0.1671, 0.6675, 0.0544], ["Si", 0.3342, 0.9997, 0.0542], ["Si", 0.1677, 0.168, 0.0538], ["Si", 0.3329, 0.4996, 0.0531], ["Si", 0.4998, 0.8332, 0.0537], ["Si", 0.4988, 0.3321, 0.0534], ["Si", 0.6664, 0.6675, 0.0533], ["Si", 0.8325, 0.0002, 0.0543], ["Si", 0.6668, 0.1684, 0.0537], ["Si", 0.8335, 0.5006, 0.0536], ["Si", 0.0003, 0.8331, 0.0544], ["Si", 0.0005, 0.334, 0.0532], ["C", 0.1667, 0.5, 0.0673], ["C", 0.3333, 0.8333, 0.0673], ["C", 0.1667, 1.0, 0.0673], ["C", 0.3333, 0.3333, 0.0673], ["C", 0.5, 0.6667, 0.0673], ["C", 0.5, 0.1667, 0.0673], ["C", 0.6667, 0.5, 0.0673], ["C", 0.8333, 0.8333, 0.0673], ["C", 0.6667, 1.0, 0.0673], ["C", 0.8333, 0.3333, 0.0673], ["C", 0.0, 0.6667, 0.0673], ["C", 0.0, 0.1667, 0.0673], ["Si", 0.1667, 0.5, 0.1078], ["Si", 0.3333, 0.8333, 0.1078], ["Si", 0.1667, 1.0, 0.1078], ["Si", 0.3333, 0.3333, 0.1078], ["Si", 0.5, 0.6667, 0.1078], ["Si", 0.5, 0.1667, 0.1078], ["Si", 0.6667, 0.5, 0.1078], ["Si", 0.8333, 0.8333, 0.1078], ["Si", 0.6667, 1.0, 0.1078], ["Si", 0.8333, 0.3333, 0.1078], ["Si", 0.0, 0.6667, 0.1078], ["Si", 0.0, 0.1667, 0.1078], ["C", 0.1667, 0.6667, 0.1213], ["C", 0.3333, 0.0, 0.1213], ["C", 0.1667, 0.1667, 0.1213], ["C", 0.3333, 0.5, 0.1213], ["C", 0.5, 0.8333, 0.1213], ["C", 0.5, 0.3333, 0.1213], ["C", 0.6667, 0.6667, 0.1213], ["C", 0.8333, 0.0, 0.1213], ["C", 0.6667, 0.1667, 0.1213], ["C", 0.8333, 0.5, 0.1213], ["C", 0.0, 0.8333, 0.1213], ["C", 0.0, 0.3333, 0.1213], ["Si", 0.1667, 0.6667, 0.1617], ["Si", 0.3333, 0.0, 0.1617], ["Si", 0.1667, 0.1667, 0.1617], ["Si", 0.3333, 0.5, 0.1617], ["Si", 0.5, 0.8333, 0.1617], ["Si", 0.5, 0.3333, 0.1617], ["Si", 0.6667, 0.6667, 0.1617], ["Si", 0.8333, 0.0, 0.1617], ["Si", 0.6667, 0.1667, 0.1617], ["Si", 0.8333, 0.5, 0.1617], ["Si", 0.0, 0.8333, 0.1617], ["Si", 0.0, 0.3333, 0.1617], ["C", 1.0, 0.5, 0.1751], ["C", 0.1667, 0.8333, 0.1751], ["C", 0.0, 0.0, 0.1751], ["C", 0.1667, 0.3333, 0.1751], ["C", 0.3333, 0.6667, 0.1751], ["C", 0.3333, 0.1667, 0.1751], ["C", 0.5, 0.5, 0.1751], ["C", 0.6667, 0.8333, 0.1751], ["C", 0.5, 1.0, 0.1751], ["C", 0.6667, 0.3333, 0.1751], ["C", 0.8333, 0.6667, 0.1751], ["C", 0.8333, 0.1667, 0.1751], ["Si", 1.0, 0.5, 0.2156], ["Si", 0.1667, 0.8333, 0.2156], ["Si", 0.0, 0.0, 0.2156], ["Si", 0.1667, 0.3333, 0.2156], ["Si", 0.3333, 0.6667, 0.2156], ["Si", 0.3333, 0.1667, 0.2156], ["Si", 0.5, 0.5, 0.2156], ["Si", 0.6667, 0.8333, 0.2156], ["Si", 0.5, 1.0, 0.2156], ["Si", 0.6667, 0.3333, 0.2156], ["Si", 0.8333, 0.6667, 0.2156], ["Si", 0.8333, 0.1667, 0.2156], ["C", 0.1667, 0.6667, 0.2291], ["C", 0.3333, 0.0, 0.2291], ["C", 0.1667, 0.1667, 0.2291], ["C", 0.3333, 0.5, 0.2291], ["C", 0.5, 0.8333, 0.2291], ["C", 0.5, 0.3333, 0.2291], ["C", 0.6667, 0.6667, 0.2291], ["C", 0.8333, 0.0, 0.2291], ["C", 0.6667, 0.1667, 0.2291], ["C", 0.8333, 0.5, 0.2291], ["C", 0.0, 0.8333, 0.2291], ["C", 0.0, 0.3333, 0.2291], ["H", 0.1667, 0.6667, 0.252], ["H", 0.3333, 0.0, 0.252], ["H", 0.1667, 0.1667, 0.252], ["H", 0.3333, 0.5, 0.252], ["H", 0.5, 0.8333, 0.252], ["H", 0.5, 0.3333, 0.252], ["H", 0.6667, 0.6667, 0.252], ["H", 0.8333, 0.0, 0.252], ["H", 0.6667, 0.1667, 0.252], ["H", 0.8333, 0.5, 0.252], ["H", 0.0, 0.8333, 0.252], ["H", 0.0, 0.3333, 0.252], ["P", 0.0335, 0.6407, 0.8981], ["O", 0.4605, 0.2975, 0.9267], ["O", 0.2137, 0.0066, 0.6741], ["O", 0.4929, 0.1598, 0.667], ["O", 0.9814, 0.2055, 0.7052], ["O", 0.8302, 0.3193, 0.6671], ["P", 0.5062, 0.1553, 0.6338], ["P", 0.5195, 0.289, 0.7308], ["P", 0.8375, 0.3365, 0.8098], ["O", 0.3486, 0.6498, 0.8794], ["O", 0.6013, 0.2101, 0.7408], ["O", 0.1377, 0.9843, 0.9242], ["O", 0.3248, 0.6842, 0.6216], ["N", 0.8306, 0.0257, 0.6652], ["O", 0.73, 0.8527, 0.6219], ["N", 0.1848, 0.8318, 0.9634], ["P", 0.4879, 0.9412, 0.774], ["O", 0.7502, 0.577, 0.7615], ["O", 0.3327, 0.3102, 0.663], ["O", 0.4982, 0.4857, 0.9648], ["O", 0.2763, 0.741, 0.6695], ["O", 0.8453, 0.6578, 0.6198], ["O", 0.1965, 0.3576, 0.6219], ["O", 0.664, 0.3809, 0.9642], ["O", 0.5372, 0.7597, 0.8356], ["O", 0.2515, 0.6102, 0.8371], ["O", 0.9561, 0.6928, 0.9198], ["N", 0.0826, 0.4795, 0.718], ["P", 0.0025, 0.9925, 0.9358], ["O", 0.7762, 0.7062, 0.7141], ["O", 0.0293, 0.3627, 0.9228], ["P", 0.0079, 0.3203, 0.7295], ["O", 0.8642, 0.2297, 0.885], ["O", 0.8087, 0.1503, 0.9654], ["O", 0.0997, 0.4299, 0.8726], ["P", 0.4421, 0.7064, 0.7405], ["P", 0.6726, 0.0051, 0.9529], ["O", 0.3818, 0.1784, 0.6206], ["P", 0.7507, 0.5643, 0.7303], ["O", 0.3673, 0.9821, 0.9223], ["P", 0.8204, 0.69, 0.9328], ["O", 0.3731, 0.5391, 0.7472], ["O", 0.4411, 0.2716, 0.8092], ["B", 0.7355, 0.8029, 0.7215], ["N", 0.6133, 0.4329, 0.7152], ["B", 0.5369, 0.2294, 0.82], ["N", 0.4093, 0.7755, 0.767], ["O", 0.0913, 0.7276, 0.8725], ["O", 0.4829, 0.1286, 0.8417], ["B", 0.4983, 0.0249, 0.8548], ["N", 0.8698, 0.2736, 0.7488], ["O", 0.3859, 0.9481, 0.7016], ["B", 0.4029, 0.3107, 0.7854], ["B", 0.2193, 0.5488, 0.8649], ["P", 0.2655, 0.9842, 0.9425], ["N", 0.1585, 0.4962, 0.7824], ["P", 0.8268, 0.0633, 0.6969], ["O", 0.0271, 0.5524, 0.9653], ["P", 0.5681, 0.4227, 0.942], ["O", 0.8284, 0.1937, 0.62], ["O", 0.1472, 0.3094, 0.9628], ["N", 0.6821, 0.3031, 0.811], ["O", 0.3777, 0.7235, 0.7129], ["O", 0.1356, 0.3069, 0.7464], ["B", 0.9838, 0.3739, 0.8932], ["P", 0.379, 0.702, 0.6538], ["P", 0.8735, 0.9538, 0.6413], ["O", 0.1584, 0.7442, 0.7131], ["O", 0.6032, 0.7578, 0.7347], ["P", 0.1084, 0.6112, 0.7905], ["O", 0.1642, 0.6651, 0.9196], ["O", 0.4037, 0.9967, 0.7883], ["O", 0.0144, 0.1273, 0.9208], ["O", 0.3883, 0.1764, 0.7123], ["O", 0.3081, 0.1097, 0.9652], ["P", 0.9712, 0.7422, 0.6427], ["O", 0.3068, 0.365, 0.7875], ["N", 0.6757, 0.5638, 0.9235], ["O", 0.6136, 0.0526, 0.8724], ["O", 0.8885, 0.5586, 0.7173], ["O", 0.8504, 0.6958, 0.9655], ["N", 0.6638, 0.3097, 0.6237], ["O", 0.9308, 0.4778, 0.8959], ["O", 0.8341, 0.9441, 0.7166], ["P", 0.8225, 0.322, 0.6362], ["O", 0.3953, 0.8803, 0.8506], ["P", 0.3536, 0.0605, 0.6875], ["O", 0.0452, 0.6319, 0.7588], ["P", 0.0458, 0.5994, 0.7264], ["O", 0.6884, 0.0282, 0.9201], ["N", 0.9981, 0.9979, 0.9676], ["P", 0.4051, 0.7373, 0.8494], ["O", 0.2625, 0.356, 0.9129], ["O", 0.9504, 0.4598, 0.6207], ["N", 0.6489, 0.0306, 0.7651], ["O", 0.9832, 0.6509, 0.664], ["O", 0.664, 0.2514, 0.9105], ["B", 0.2962, 0.7889, 0.699], ["P", 0.13, 0.3022, 0.9289], ["O", 0.4682, 0.4949, 0.6225], ["P", 0.2391, 0.4318, 0.7678], ["N", 0.0037, 0.0478, 0.6211], ["P", 0.3294, 0.4138, 0.6435], ["N", 0.6673, 0.8645, 0.9632], ["O", 0.4374, 0.2945, 0.7577], ["O", 0.1136, 0.8264, 0.6228], ["O", 0.8638, 0.852, 0.9228], ["N", 0.7007, 0.0842, 0.7088], ["O", 0.5389, 0.0168, 0.9655], ["N", 0.3102, 0.6625, 0.9635], ["N", 0.5004, 0.0155, 0.6229], ["O", 0.9145, 0.8417, 0.656], ["P", 0.1807, 0.6757, 0.9527], ["O", 0.9026, 0.2469, 0.8149], ["P", 0.7127, 0.1474, 0.74], ["P", 0.7073, 0.1569, 0.897], ["O", 0.3182, 0.5339, 0.6609], ["O", 0.9405, 0.5016, 0.804], ["O", 0.5331, 0.7881, 0.6594]]}, "structure_after_r2scan": {"lattice_angstrom": [[9.228, 5.328, 0.0], [-9.228, 5.328, 0.0], [0.0, 0.0, 46.71]], "sites_fractional": [["Si", 0.993, 0.4908, 0.5864], ["Si", 0.1552, 0.8302, 0.5883], ["Si", 0.0025, 0.0077, 0.5867], ["Si", 0.1718, 0.3328, 0.5869], ["Si", 0.3324, 0.6683, 0.5876], ["Si", 0.3394, 0.1632, 0.5862], ["Si", 0.4953, 0.4975, 0.5872], ["Si", 0.6795, 0.8368, 0.5882], ["Si", 0.5002, 0.9959, 0.5869], ["Si", 0.6657, 0.3288, 0.5858], ["Si", 0.8346, 0.6635, 0.5857], ["Si", 0.8322, 0.1664, 0.5851], ["C", 0.1618, 0.6642, 0.5754], ["C", 0.3282, 0.992, 0.5737], ["C", 0.1744, 0.1686, 0.5736], ["C", 0.3331, 0.5024, 0.5734], ["C", 0.5045, 0.8306, 0.5751], ["C", 0.5012, 0.3341, 0.5734], ["C", 0.6656, 0.6631, 0.5748], ["C", 0.8339, 0.0022, 0.5722], ["C", 0.6651, 0.1642, 0.5717], ["C", 0.8313, 0.496, 0.5725], ["C", 0.9963, 0.8341, 0.5729], ["C", 0.0037, 0.3312, 0.5733], ["Si", 0.1654, 0.6663, 0.5336], ["Si", 0.3313, 0.9979, 0.5332], ["Si", 0.1683, 0.1669, 0.533], ["Si", 0.3333, 0.5007, 0.533], ["Si", 0.5016, 0.833, 0.5336], ["Si", 0.5005, 0.3337, 0.5328], ["Si", 0.6661, 0.666, 0.5334], ["Si", 0.8328, 0.0001, 0.5326], ["Si", 0.6662, 0.1659, 0.5323], ["Si", 0.8326, 0.4988, 0.5324], ["Si", 0.9996, 0.8339, 0.5329], ["Si", 0.0012, 0.333, 0.5328], ["C", 0.1667, 0.5, 0.5194], ["C", 0.3333, 0.8333, 0.5194], ["C", 0.1667, 1.0, 0.5194], ["C", 0.3333, 0.3333, 0.5194], ["C", 0.5, 0.6667, 0.5194], ["C", 0.5, 0.1667, 0.5194], ["C", 0.6667, 0.5, 0.5194], ["C", 0.8333, 0.8333, 0.5194], ["C", 0.6667, 1.0, 0.5194], ["C", 0.8333, 0.3333, 0.5194], ["C", 0.0, 0.6667, 0.5194], ["C", 0.0, 0.1667, 0.5194], ["Si", 0.1667, 0.5, 0.4789], ["Si", 0.3333, 0.8333, 0.4789], ["Si", 0.1667, 1.0, 0.4789], ["Si", 0.3333, 0.3333, 0.4789], ["Si", 0.5, 0.6667, 0.4789], ["Si", 0.5, 0.1667, 0.4789], ["Si", 0.6667, 0.5, 0.4789], ["Si", 0.8333, 0.8333, 0.4789], ["Si", 0.6667, 1.0, 0.4789], ["Si", 0.8333, 0.3333, 0.4789], ["Si", 0.0, 0.6667, 0.4789], ["Si", 0.0, 0.1667, 0.4789], ["C", 0.1667, 0.6667, 0.4654], ["C", 0.3333, 0.0, 0.4654], ["C", 0.1667, 0.1667, 0.4654], ["C", 0.3333, 0.5, 0.4654], ["C", 0.5, 0.8333, 0.4654], ["C", 0.5, 0.3333, 0.4654], ["C", 0.6667, 0.6667, 0.4654], ["C", 0.8333, 0.0, 0.4654], ["C", 0.6667, 0.1667, 0.4654], ["C", 0.8333, 0.5, 0.4654], ["C", 0.0, 0.8333, 0.4654], ["C", 0.0, 0.3333, 0.4654], ["Si", 0.1667, 0.6667, 0.425], ["Si", 0.3333, 0.0, 0.425], ["Si", 0.1667, 0.1667, 0.425], ["Si", 0.3333, 0.5, 0.425], ["Si", 0.5, 0.8333, 0.425], ["Si", 0.5, 0.3333, 0.425], ["Si", 0.6667, 0.6667, 0.425], ["Si", 0.8333, 0.0, 0.425], ["Si", 0.6667, 0.1667, 0.425], ["Si", 0.8333, 0.5, 0.425], ["Si", 0.0, 0.8333, 0.425], ["Si", 0.0, 0.3333, 0.425], ["C", 1.0, 0.5, 0.4116], ["C", 0.1667, 0.8333, 0.4116], ["C", 0.0, 0.0, 0.4116], ["C", 0.1667, 0.3333, 0.4116], ["C", 0.3333, 0.6667, 0.4116], ["C", 0.3333, 0.1667, 0.4116], ["C", 0.5, 0.5, 0.4116], ["C", 0.6667, 0.8333, 0.4116], ["C", 0.5, 1.0, 0.4116], ["C", 0.6667, 0.3333, 0.4116], ["C", 0.8333, 0.6667, 0.4116], ["C", 0.8333, 0.1667, 0.4116], ["Si", 1.0, 0.5, 0.3711], ["Si", 0.1667, 0.8333, 0.3711], ["Si", 0.0, 0.0, 0.3711], ["Si", 0.1667, 0.3333, 0.3711], ["Si", 0.3333, 0.6667, 0.3711], ["Si", 0.3333, 0.1667, 0.3711], ["Si", 0.5, 0.5, 0.3711], ["Si", 0.6667, 0.8333, 0.3711], ["Si", 0.5, 1.0, 0.3711], ["Si", 0.6667, 0.3333, 0.3711], ["Si", 0.8333, 0.6667, 0.3711], ["Si", 0.8333, 0.1667, 0.3711], ["C", 0.1667, 0.6667, 0.3576], ["C", 0.3333, 0.0, 0.3576], ["C", 0.1667, 0.1667, 0.3576], ["C", 0.3333, 0.5, 0.3576], ["C", 0.5, 0.8333, 0.3576], ["C", 0.5, 0.3333, 0.3576], ["C", 0.6667, 0.6667, 0.3576], ["C", 0.8333, 0.0, 0.3576], ["C", 0.6667, 0.1667, 0.3576], ["C", 0.8333, 0.5, 0.3576], ["C", 0.0, 0.8333, 0.3576], ["C", 0.0, 0.3333, 0.3576], ["H", 0.1667, 0.6667, 0.3347], ["H", 0.3333, 0.0, 0.3347], ["H", 0.1667, 0.1667, 0.3347], ["H", 0.3333, 0.5, 0.3347], ["H", 0.5, 0.8333, 0.3347], ["H", 0.5, 0.3333, 0.3347], ["H", 0.6667, 0.6667, 0.3347], ["H", 0.8333, 0.0, 0.3347], ["H", 0.6667, 0.1667, 0.3347], ["H", 0.8333, 0.5, 0.3347], ["H", 0.0, 0.8333, 0.3347], ["H", 0.0, 0.3333, 0.3347], ["Si", 0.0031, 0.5067, 0.0005], ["Si", 0.1681, 0.8329, 0.0014], ["Si", 0.9977, 0.0002, 0.0019], ["Si", 0.1645, 0.3297, 0.9974], ["Si", 0.3328, 0.6665, 0.9993], ["Si", 0.3284, 0.1556, 0.9997], ["Si", 0.4982, 0.4973, 0.9995], ["Si", 0.6661, 0.8349, 0.9998], ["Si", 0.505, 0.9998, 0.0012], ["Si", 0.6639, 0.3407, 0.9984], ["Si", 0.8368, 0.6722, 0.0001], ["Si", 0.8308, 0.1649, 0.0009], ["C", 0.1674, 0.6674, 0.0149], ["C", 0.3362, 0.9975, 0.0139], ["C", 0.1684, 0.1679, 0.013], ["C", 0.3314, 0.4975, 0.0118], ["C", 0.4988, 0.8315, 0.0141], ["C", 0.4945, 0.3284, 0.0127], ["C", 0.6667, 0.6662, 0.0124], ["C", 0.8321, 0.0009, 0.015], ["C", 0.6674, 0.1731, 0.0131], ["C", 0.8338, 0.5026, 0.0125], ["C", 0.0018, 0.8341, 0.0143], ["C", 0.0001, 0.3347, 0.0113], ["Si", 0.167, 0.6672, 0.0544], ["Si", 0.3341, 0.9993, 0.0542], ["Si", 0.1678, 0.168, 0.0536], ["Si", 0.3327, 0.499, 0.0531], ["Si", 0.4994, 0.8326, 0.054], ["Si", 0.4984, 0.3316, 0.0534], ["Si", 0.6667, 0.6669, 0.0534], ["Si", 0.8327, 0.9999, 0.0544], ["Si", 0.6667, 0.1683, 0.0537], ["Si", 0.8333, 0.5004, 0.0535], ["Si", 0.0001, 0.8329, 0.0543], ["Si", 0.0003, 0.3335, 0.0533], ["C", 0.1667, 0.5, 0.0673], ["C", 0.3333, 0.8333, 0.0673], ["C", 0.1667, 1.0, 0.0673], ["C", 0.3333, 0.3333, 0.0673], ["C", 0.5, 0.6667, 0.0673], ["C", 0.5, 0.1667, 0.0673], ["C", 0.6667, 0.5, 0.0673], ["C", 0.8333, 0.8333, 0.0673], ["C", 0.6667, 1.0, 0.0673], ["C", 0.8333, 0.3333, 0.0673], ["C", 0.0, 0.6667, 0.0673], ["C", 0.0, 0.1667, 0.0673], ["Si", 0.1667, 0.5, 0.1078], ["Si", 0.3333, 0.8333, 0.1078], ["Si", 0.1667, 1.0, 0.1078], ["Si", 0.3333, 0.3333, 0.1078], ["Si", 0.5, 0.6667, 0.1078], ["Si", 0.5, 0.1667, 0.1078], ["Si", 0.6667, 0.5, 0.1078], ["Si", 0.8333, 0.8333, 0.1078], ["Si", 0.6667, 1.0, 0.1078], ["Si", 0.8333, 0.3333, 0.1078], ["Si", 0.0, 0.6667, 0.1078], ["Si", 0.0, 0.1667, 0.1078], ["C", 0.1667, 0.6667, 0.1213], ["C", 0.3333, 0.0, 0.1213], ["C", 0.1667, 0.1667, 0.1213], ["C", 0.3333, 0.5, 0.1213], ["C", 0.5, 0.8333, 0.1213], ["C", 0.5, 0.3333, 0.1213], ["C", 0.6667, 0.6667, 0.1213], ["C", 0.8333, 0.0, 0.1213], ["C", 0.6667, 0.1667, 0.1213], ["C", 0.8333, 0.5, 0.1213], ["C", 0.0, 0.8333, 0.1213], ["C", 0.0, 0.3333, 0.1213], ["Si", 0.1667, 0.6667, 0.1617], ["Si", 0.3333, 0.0, 0.1617], ["Si", 0.1667, 0.1667, 0.1617], ["Si", 0.3333, 0.5, 0.1617], ["Si", 0.5, 0.8333, 0.1617], ["Si", 0.5, 0.3333, 0.1617], ["Si", 0.6667, 0.6667, 0.1617], ["Si", 0.8333, 0.0, 0.1617], ["Si", 0.6667, 0.1667, 0.1617], ["Si", 0.8333, 0.5, 0.1617], ["Si", 0.0, 0.8333, 0.1617], ["Si", 0.0, 0.3333, 0.1617], ["C", 1.0, 0.5, 0.1751], ["C", 0.1667, 0.8333, 0.1751], ["C", 0.0, 0.0, 0.1751], ["C", 0.1667, 0.3333, 0.1751], ["C", 0.3333, 0.6667, 0.1751], ["C", 0.3333, 0.1667, 0.1751], ["C", 0.5, 0.5, 0.1751], ["C", 0.6667, 0.8333, 0.1751], ["C", 0.5, 1.0, 0.1751], ["C", 0.6667, 0.3333, 0.1751], ["C", 0.8333, 0.6667, 0.1751], ["C", 0.8333, 0.1667, 0.1751], ["Si", 1.0, 0.5, 0.2156], ["Si", 0.1667, 0.8333, 0.2156], ["Si", 0.0, 0.0, 0.2156], ["Si", 0.1667, 0.3333, 0.2156], ["Si", 0.3333, 0.6667, 0.2156], ["Si", 0.3333, 0.1667, 0.2156], ["Si", 0.5, 0.5, 0.2156], ["Si", 0.6667, 0.8333, 0.2156], ["Si", 0.5, 1.0, 0.2156], ["Si", 0.6667, 0.3333, 0.2156], ["Si", 0.8333, 0.6667, 0.2156], ["Si", 0.8333, 0.1667, 0.2156], ["C", 0.1667, 0.6667, 0.2291], ["C", 0.3333, 0.0, 0.2291], ["C", 0.1667, 0.1667, 0.2291], ["C", 0.3333, 0.5, 0.2291], ["C", 0.5, 0.8333, 0.2291], ["C", 0.5, 0.3333, 0.2291], ["C", 0.6667, 0.6667, 0.2291], ["C", 0.8333, 0.0, 0.2291], ["C", 0.6667, 0.1667, 0.2291], ["C", 0.8333, 0.5, 0.2291], ["C", 0.0, 0.8333, 0.2291], ["C", 0.0, 0.3333, 0.2291], ["H", 0.1667, 0.6667, 0.252], ["H", 0.3333, 0.0, 0.252], ["H", 0.1667, 0.1667, 0.252], ["H", 0.3333, 0.5, 0.252], ["H", 0.5, 0.8333, 0.252], ["H", 0.5, 0.3333, 0.252], ["H", 0.6667, 0.6667, 0.252], ["H", 0.8333, 0.0, 0.252], ["H", 0.6667, 0.1667, 0.252], ["H", 0.8333, 0.5, 0.252], ["H", 0.0, 0.8333, 0.252], ["H", 0.0, 0.3333, 0.252], ["P", 0.0241, 0.6211, 0.8992], ["O", 0.4561, 0.3016, 0.9262], ["O", 0.2234, 0.9917, 0.6788], ["O", 0.4982, 0.144, 0.667], ["O", 0.9936, 0.1876, 0.7068], ["O", 0.8328, 0.3112, 0.6673], ["P", 0.5082, 0.1469, 0.6334], ["P", 0.5496, 0.268, 0.733], ["P", 0.8593, 0.2912, 0.8179], ["O", 0.3144, 0.6217, 0.8667], ["O", 0.6211, 0.1854, 0.7466], ["O", 0.137, 0.978, 0.9242], ["O", 0.3179, 0.6732, 0.6227], ["N", 0.835, 0.0183, 0.6658], ["O", 0.7317, 0.8483, 0.6222], ["N", 0.1826, 0.8265, 0.9632], ["P", 0.5085, 0.9056, 0.7781], ["O", 0.7552, 0.5484, 0.7686], ["O", 0.3351, 0.2989, 0.6632], ["O", 0.4992, 0.4875, 0.9647], ["O", 0.2736, 0.7165, 0.6731], ["O", 0.8488, 0.6524, 0.6205], ["O", 0.1988, 0.3478, 0.6222], ["O", 0.6597, 0.3775, 0.964], ["O", 0.5018, 0.7561, 0.8267], ["O", 0.2048, 0.6271, 0.8249], ["O", 0.9567, 0.6969, 0.9163], ["N", 0.1098, 0.4606, 0.726], ["P", 0.005, 0.9916, 0.9356], ["O", 0.813, 0.6915, 0.7216], ["O", 0.0126, 0.3446, 0.9215], ["P", 0.0243, 0.2923, 0.733], ["O", 0.8389, 0.2111, 0.8847], ["O", 0.8052, 0.1425, 0.9654], ["O", 0.0647, 0.411, 0.8692], ["P", 0.4602, 0.6811, 0.7411], ["P", 0.6695, 0.9954, 0.9543], ["O", 0.384, 0.1715, 0.621], ["P", 0.7741, 0.5455, 0.7376], ["O", 0.3634, 0.973, 0.922], ["P", 0.8222, 0.6899, 0.9325], ["O", 0.3862, 0.5096, 0.7474], ["O", 0.4948, 0.2748, 0.809], ["B", 0.7567, 0.7805, 0.7236], ["N", 0.6532, 0.4156, 0.7191], ["B", 0.561, 0.2175, 0.825], ["N", 0.4252, 0.7427, 0.7685], ["O", 0.0899, 0.6823, 0.8712], ["O", 0.4746, 0.1219, 0.8459], ["B", 0.4818, 0.0142, 0.8585], ["N", 0.8886, 0.244, 0.7527], ["O", 0.4025, 0.9296, 0.7024], ["B", 0.4386, 0.2966, 0.7859], ["B", 0.1696, 0.5369, 0.8636], ["P", 0.2645, 0.9785, 0.9426], ["N", 0.1866, 0.4528, 0.7873], ["P", 0.8359, 0.044, 0.6979], ["O", 0.026, 0.547, 0.9653], ["P", 0.5656, 0.4219, 0.942], ["O", 0.8301, 0.188, 0.6202], ["O", 0.1446, 0.3105, 0.9618], ["N", 0.7087, 0.2627, 0.8214], ["O", 0.4015, 0.7066, 0.7138], ["O", 0.1517, 0.2716, 0.7487], ["B", 0.9528, 0.3509, 0.894], ["P", 0.3761, 0.6872, 0.6542], ["P", 0.8751, 0.9457, 0.6411], ["O", 0.1867, 0.7279, 0.7209], ["O", 0.6195, 0.7247, 0.7357], ["P", 0.1239, 0.5451, 0.7967], ["O", 0.1567, 0.6507, 0.92], ["O", 0.4277, 0.9559, 0.7954], ["O", 0.0237, 0.1261, 0.9192], ["O", 0.4221, 0.1619, 0.7136], ["O", 0.3086, 0.1047, 0.9649], ["P", 0.9735, 0.7361, 0.6435], ["O", 0.3366, 0.3408, 0.7891], ["N", 0.6778, 0.5628, 0.9233], ["O", 0.5886, 0.0242, 0.8758], ["O", 0.9244, 0.5472, 0.7301], ["O", 0.8586, 0.6939, 0.9646], ["N", 0.6644, 0.3019, 0.6242], ["O", 0.9107, 0.4603, 0.8985], ["O", 0.8451, 0.9198, 0.7157], ["P", 0.8238, 0.3154, 0.6364], ["O", 0.3705, 0.8705, 0.8527], ["P", 0.3698, 0.0431, 0.6888], ["O", 0.101, 0.6261, 0.7712], ["P", 0.0805, 0.5846, 0.7344], ["O", 0.6833, 0.0118, 0.9211], ["N", 0.9977, 0.9999, 0.9672], ["P", 0.3751, 0.7379, 0.842], ["O", 0.2587, 0.3726, 0.9113], ["O", 0.9501, 0.4545, 0.6211], ["N", 0.6661, 0.9978, 0.7679], ["O", 0.9848, 0.6491, 0.6659], ["O", 0.6467, 0.2292, 0.9134], ["B", 0.3151, 0.7715, 0.7016], ["P", 0.1274, 0.3013, 0.9281], ["O", 0.4697, 0.4858, 0.6227], ["P", 0.2635, 0.3982, 0.7686], ["N", 0.0056, 0.0399, 0.6214], ["P", 0.3317, 0.4016, 0.6434], ["N", 0.6655, 0.8555, 0.9641], ["O", 0.4569, 0.2729, 0.758], ["O", 0.1153, 0.8199, 0.6237], ["O", 0.8643, 0.8516, 0.9226], ["N", 0.7141, 0.0655, 0.7119], ["O", 0.5361, 0.0083, 0.9657], ["N", 0.3099, 0.6599, 0.9635], ["N", 0.4998, 0.0063, 0.6226], ["O", 0.9145, 0.8347, 0.6568], ["P", 0.1789, 0.6706, 0.9533], ["O", 0.9302, 0.2053, 0.8172], ["P", 0.7292, 0.1196, 0.7438], ["P", 0.6879, 0.1343, 0.8997], ["O", 0.3216, 0.5214, 0.6614], ["O", 0.9652, 0.4586, 0.8102], ["O", 0.5302, 0.7797, 0.6591]]}, "definitions": "The barrier for holes is the channel's valence edge less the insulator's, and that for electrons is the insulator's conduction edge less the channel's. By our own rule, the glass's valence edge passes over one filled level for every 20 anions, which in oxides usually puts it 0.2 to 0.7 eV under the highest, and with nitrogen can put it further. Its conduction edge passes over up to as many empty levels that are spread over fewer than ten atoms.", "run_times": ["r²SCAN and HSE06 on the channel's crystal (8 atoms): 8 s on 16 vCPUs (Intel Xeon).", "melt, quench and vibrations of the glass with PET-MAD, 6 runs (108 atoms): 973 to 1,247 s each on 4 vCPUs (Intel Xeon).", "r²SCAN relaxation of the glass in the DFT code, 4 runs (108 atoms): 296 to 1,444 s each on 16 vCPUs (AMD EPYC, Intel Xeon).", "levels of the glass in the DFT code, once with HSE06 and twice with dielectric-dependent PBE0, 4 runs (108 atoms): 192 to 356 s each on 16 vCPUs (AMD EPYC, Intel Xeon).", "r²SCAN relaxation of the glass in the DFT code, with no result, 2 runs: 371 to 1,265 s each on 16 vCPUs (AMD EPYC).", "melt and quench of the insulator on the channel with PET-MAD, 10 runs (287 atoms): 872 to 4,203 s each on 16 vCPUs (AMD EPYC, Intel Xeon).", "r²SCAN relaxation of the stack in the DFT code, 10 runs (383 atoms): 335 to 662 s each on 16 vCPUs (Intel Xeon)."]}